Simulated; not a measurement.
{"formula": "LiSbS2", "space_group": "R-3", "property": "Bader charges", "method": {"name": "r²SCAN, with Bader's analysis of the density", "program": "our DFT code", "known_error": "In our tests on over 100 crystals, our DFT code's and VASP's mean charges of an element differed by 0.01 e in the median, and by about 0.3 e at most, in perchlorates, where our DFT code's match a calculation with all the electrons."}, "notes": ["Sites are numbered by element in the order of the structure's list, and are given only where an element's atoms differ by 0.05 e or more.", "A Bader charge is not an oxidation state: in a salt it's usually smaller, and in an alloy it also counts how the atoms share the space.", "Our own script averages the atoms' charges, and gives any maximum of the density on a bond between two like atoms of a non-metal or metalloid to those atoms.", "The values leave out spin–orbit coupling.", "The remaining notes are on the crystal's structure and ground state.", "A real form can lie above another if it is made at high pressure or temperature. DFT can also misrank two forms, as r²SCAN puts rutile above anatase, and hcp Co above bcc.", "The gap in r²SCAN is typically 20 to 30% too narrow, by our tests."], "caution": "The crystal's structure or ground state is in some doubt; see the notes after the results.", "values": {"mean_charges_e": {"Li": 0.91, "Sb": 1.2, "S": -1.06}, "charges_of_unlike_sites_e": {"S1": -1.11, "S2": -1.0}, "mean_basin_volumes_Å3": {"Li": 4.0, "Sb": 23.0, "S": 30.9}}, "structure": {"cell": {"a": 14.029, "c": 9.398}, "sites": [["Li", "18f", 0.0124, 0.4222, 0.1747], ["Sb", "18f", 0.0515, 0.8788, 0.8169], ["S", "18f", 0.0054, 0.5796, 0.338], ["S", "18f", 0.0477, 0.8714, 0.3168]], "relaxed_in": "r²SCAN", "starting_structure": "a calculated one from the Materials Project"}, "ground_state": {"method": "r²SCAN", "program": "our DFT code", "energy_above_hull_meV_per_atom": 16, "magnetic_order": "none"}, "notes_on_the_results": {"notes": ["The remaining notes are on the crystal's structure and ground state.", "The crystal lies 16 meV per atom above another structure of this formula, one from our own calculations in space group Pnma."]}, "run_times": {"this_property": ["Our DFT code, r²SCAN single point with Bader charges (24 atoms, 100 k-points): 12 s on 16 vCPUs (AMD EPYC)."]}}